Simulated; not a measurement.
{"formula": "Fe2B", "space_group": "I4/mcm", "property": "surface energy and work function", "of": {"face": "(1 1 0)", "terminations": ["Fe, with 2 B at 0.59 Å beneath it as cut", "2 Fe, with Fe at 1.21 Å beneath it as cut"]}, "method": {"name": "r²SCAN on a slab", "program": "dft", "known_error": "In our r²SCAN tests on four faces of Fe and Ni, work functions were 0.25 to 1.0 eV too low, and Fe's mean surface energy matched measurement; other magnets' are untested."}, "notes": ["The slab was started in the crystal's magnetic order, and no other was tried at the face.", "The surface stress is rough: in our test on one face of a metal, it went from 0.8 to 1.9 N/m with the mesh and the thickness.", "The moments are sizes, for each element's outermost atoms, however deep those lie. Each is within a sphere whose radius is about 0.4 of its atom's shortest bond, so a change in that bond at the face changes the value by that alone.", "The cut breaks 59.0 Fe–Fe (2.42 to 2.72 Å) and 26.2 Fe–B (2.17 Å) bonds per nm², for the two new faces together.", "The slab's two sides differ, so its energy and stress are their means, and any pair of numbers is in the order of the terminations.", "The slab is bare and stoichiometric. A learned potential (PET-OMat) chose its cut and starting positions, from which r²SCAN relaxed it, with its middle held. A reconstruction may have been missed, and no other thickness was tried.", "The remaining notes are on the crystal's structure and ground state.", "r²SCAN can give a metal moments that are too large, or that the real one lacks, and can choose the wrong order."], "caution": "The crystal's structure or ground state is in some doubt; see the notes after the results.", "structure": {"cell": {"a": 5.095, "c": 4.231}, "sites": [["Fe", "8h", 0.1676, 0.6676, 0], ["B", "4a", 0, 0, 0.25]], "relaxed_in": "r²SCAN", "starting_structure": "a measured one from the Crystallography Open Database", "slab": {"atoms": 18, "thickness_A": 10.8, "surface_cell": {"a": 4.18, "b": 4.18, "gamma": 119.2}}}, "values": {"mean_surface_energy_J_per_m2": 3.05, "work_function_eV": [3.9, 4.41], "mean_tensile_surface_stress_averaged_over_directions_N_per_m": 2.1, "outer_atoms_move_out_from_slab_middle_A": [{"Fe": -0.08}, {"Fe": -0.08}], "moment_within_spheres_of_topmost_atoms_μB": [{"Fe": 2.69}, {"Fe": 2.66}], "their_moment_within_spheres_in_the_crystal_μB": [{"Fe": 2.45}, {"Fe": 2.45}]}, "measured": ["Measured on Fe2B (I4/mcm): work function 3.3 eV."], "ground_state": {"method": "r²SCAN", "program": "dft", "energy_above_hull_meV_per_atom": 0, "magnetic_order": "ferromagnetic"}, "notes_on_the_results": {"notes": ["The remaining notes are on the crystal's structure and ground state.", "Learned potentials relaxed some other structures of this formula and put them higher, and DFT didn't calculate them, so one may still be lower."]}, "run_times": {"this_property": ["The learned potential PET-OMat, first guess at the structure, which DFT may not use (6 atoms): 8 s on 4 vCPUs (AMD EPYC).", "The learned potential PET-OMat, screening and relaxations of candidate slabs, 4 runs (at most 96 atoms): from 48 s (1 face) to 2.9 min (13 faces) on 16 vCPUs, summing to 5.4 min.", "r²SCAN relaxation in a fixed cell, 4 runs (spin-polarised, cell with vacuum): from 2.8 min (18 atoms, 81 k-points, 4 steps) to 42 min (60 atoms, 36 k-points, 5 steps) on 16 vCPUs, summing to 62 min.", "r²SCAN single point, 6 runs (spin-polarised): from 47 s (6 atoms, 3,380 k-points) to 3.8 min (12 atoms, 2,106 k-points) on 16 vCPUs (AMD EPYC), summing to 14 min.", "r²SCAN single point (6 atoms, 3,042 k-points, spin-polarised): 85 s on 4 vCPUs (AMD EPYC).", "r²SCAN single point (60 atoms, 81 k-points, spin-polarised, cell with vacuum): 13 min on 32 vCPUs (Intel Xeon).", "Together these used 29 vCPU-hours.", "These runs were for 4 cuts of its faces together."]}}